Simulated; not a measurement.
{"material": "amorphous SiO₂/largely crystalline HfO₂ with an oxide layer of 75% Sr and 25% In", "family": "dipole layers between amorphous silica and largely crystalline hafnia", "design": {"dopant": "Sr", "codopant": "In", "share": 25}, "added_cations_1e14_per_cm2": {"In": 1.81, "Sr": 5.44}, "method": "Learned potentials made this structure. NEP89 quenched the two films, and PET-MAD relaxed them, and then, with every mass set to 25 u, melted the middle of the stack at 5000 K, held it at 3200 K for 4.5 ps, cooled it to 1400 K in 9 ps and then to 100 K, and relaxed it. r²SCAN at 500 eV (PAW, Γ point, dipole correction) then relaxed it for up to 12 steps, towards 0.12 eV/Å. Atoms tagged 0 stayed where the potentials put them, and those tagged 2 moved as one body. The undoped stacks' and crystalline oxides' values were calculated beforehand in the DFT code, with the same PAW files. A threshold shift is the vacuum step of a blank, which is the same stack with a layer of HfO₂, less this stack's.", "check_against_measurements": "This method missed its check: for six elements, differences between mean shifts were 0.32 V off, where 0.25 was allowed and predicting no change gives 0.44. That supports a large change's direction, and not its size. The other quantities are unchecked. No measured shift was compared for In. Measured with Sr alone, in other stacks: the most negative of five caps of unknown dose (Kirsch et al., Applied Physics Letters, 2008), whose shifts were 0.25 to 0.6 V in size (Sivasubramani et al., VLSI Symposium 2007).", "limits": "There is no silicon channel, gate metal or fixed charge, and the layer was put at the interface by hand. The potentials have no explicit long-range electrostatics. PET-MAD's energies favour large dipoles more than r²SCAN's do, so it probably exaggerates differences between layers. The slab's free faces can set its gap. The melt's height is fixed by an assumed volume for each oxide, which the added thickness mostly repeats.", "note": "This is one small glass. Its step scatters from glass to glass by 0.6 to 1.2 V, depending on the layer, so only the mean of many is a prediction. A state's shares are as the DFT code divides it among the atoms, and another division would give other shares.", "zero_of_the_shifts": "The blank only adds HfO₂ to HfO₂, which should shift nothing, yet its vacuum step lies 0.26 ± 0.05 V from that of the stack with no layer, for an unknown cause. So the zero of these shifts is unsure by about that much, and those from the blank were mostly more negative than the measured ones.", "threshold_shift_of_all_cells_V": {"mean": -1.067, "standard_error": 0.08, "cells": 127, "mean_from_the_stack_with_no_layer": -0.805}, "r2SCAN": {"vacuum_step_hafnia_less_silica_eV": -1.461, "slab_gap_eV": 3.436, "highest_filled_state_shares": {"Si": 0.04, "O": 0.94, "Hf": 0.0, "In": 0.0, "Sr": 0.01}, "lowest_empty_state_shares": {"Si": 0.02, "O": 0.56, "Hf": 0.04, "In": 0.28, "Sr": 0.1}, "threshold_shift_V": -0.139, "largest_force_left_eV_per_angstrom": 0.086, "dopants": {"In": {"effective_coordination_number": 3.96, "oxygen_bond_angstrom": 2.07, "share_of_its_oxygens_on_Si": 0.38, "share_of_its_oxygens_on_Hf": 0.62}, "Sr": {"effective_coordination_number": 4.67, "oxygen_bond_angstrom": 2.486, "share_of_its_oxygens_on_Si": 0.44, "share_of_its_oxygens_on_Hf": 0.64}}, "Si_O_Si_bridges": 41, "oxygens_on_one_Si": 14, "O_O_bonds": 0}, "structure_from_the_learned_potentials": {"cell_angstrom": [10.5, 10.5, 29.0], "elements": "Si Si Si Si O Si O O O O O O O O Si O Si O O O O Si Si O Si O Si Si O Si O Si O O Si O O Si Si O Si O O O Si O Si O O O O O O O O Si O O O Si O O O O O O Si O O O Si O O O O Hf Hf Hf O O Hf O Hf O Hf O O Hf O O Hf Hf O O Hf Hf O O Hf Hf O O O O Hf O O Hf O Hf O O Hf O O O O O O O Hf O O O O Hf Hf O O O O O Hf Hf O O O O O O O O Hf Hf In O O O Sr In Sr Sr O Sr O O O O Sr Sr O", "tags": "10110101010010101001100110010000001010010001110011011111001011010101111012222222211112211112212111111122111221212121221211121121221112221212222211111111111111111", "positions_angstrom": [[5.019, 9.802, 11.824], [0.029, 0.477, 6.226], [2.728, 1.116, 12.687], [1.276, 1.04, 9.842], [0.359, 4.674, 5.586], [9.304, 2.635, 11.019], [9.82, 3.483, 7.608], [8.576, 1.32, 11.727], [0.684, 6.24, 7.796], [6.537, 10.213, 11.511], [0.181, 1.954, 5.574], [3.672, 9.9, 7.878], [9.628, 7.556, 10.208], [10.15, 7.222, 5.597], [4.446, 4.021, 9.518], [7.643, 7.976, 5.675], [10.206, 6.357, 9.167], [6.54, 6.491, 7.473], [8.519, 3.264, 5.306], [4.065, 9.664, 10.523], [2.76, 6.34, 11.787], [5.299, 6.483, 8.485], [2.772, 0.63, 7.276], [2.06, 0.181, 13.927], [8.119, 10.35, 11.255], [7.267, 3.893, 7.528], [9.726, 9.904, 8.746], [0.869, 9.406, 18.977], [4.418, 3.445, 7.977], [9.18, 8.419, 6.102], [9.658, 9.838, 5.426], [4.358, 3.107, 6.407], [4.987, 6.878, 5.395], [2.139, 1.494, 8.504], [10.338, 6.715, 14.465], [1.559, 10.446, 6.434], [4.953, 8.489, 12.768], [0.732, 6.16, 6.166], [6.57, 6.749, 5.885], [5.212, 8.006, 9.02], [3.713, 6.039, 6.057], [9.44, 8.628, 7.721], [3.912, 6.239, 7.661], [4.769, 3.016, 10.674], [3.826, 8.828, 9.156], [2.443, 8.999, 18.79], [8.556, 4.02, 8.483], [9.779, 0.637, 7.67], [4.282, 0.53, 12.631], [10.275, 7.086, 12.832], [2.232, 6.563, 5.664], [0.142, 2.12, 10.191], [5.49, 5.33, 9.577], [8.96, 9.243, 12.129], [8.324, 3.167, 9.823], [9.109, 7.624, 11.776], [7.074, 5.351, 5.235], [8.817, 5.601, 8.806], [9.633, 3.68, 12.126], [9.993, 3.36, 5.997], [0.809, 5.779, 10.216], [2.036, 0.8, 11.264], [3.708, 4.437, 5.709], [0.63, 10.042, 9.547], [3.584, 1.677, 6.318], [0.599, 5.34, 14.694], [7.146, 3.866, 5.903], [3.007, 4.804, 9.695], [2.664, 7.689, 9.486], [8.444, 10.114, 9.695], [2.414, 6.21, 10.237], [5.812, 2.971, 5.673], [7.97, 2.839, 19.635], [0.752, 6.684, 23.712], [7.755, 6.684, 23.705], [4.254, 0.065, 22.235], [6.004, 2.73, 23.335], [7.754, 0.067, 22.236], [6.004, 4.2, 21.942], [9.506, 6.729, 21.75], [9.503, 2.729, 23.342], [0.539, 9.416, 17.39], [4.628, 5.942, 16.058], [5.449, 3.223, 18.92], [9.658, 6.559, 19.552], [6.005, 6.728, 21.75], [9.505, 4.201, 21.951], [9.672, 1.701, 19.491], [7.0, 3.401, 16.703], [4.434, 0.514, 20.04], [7.78, 9.866, 18.123], [7.755, 5.315, 22.232], [7.75, 3.877, 23.762], [7.672, 5.741, 20.072], [0.754, 5.317, 22.238], [5.163, 2.59, 16.85], [4.119, 5.572, 20.089], [9.037, 5.438, 17.829], [7.771, 7.199, 16.685], [4.392, 9.684, 18.465], [5.232, 5.272, 14.14], [3.745, 6.935, 17.82], [2.501, 1.481, 21.753], [2.503, 9.453, 21.951], [2.125, 7.923, 16.689], [0.62, 0.209, 19.922], [9.139, 0.817, 17.792], [0.752, 0.067, 22.238], [6.006, 1.477, 21.752], [5.644, 6.861, 19.595], [2.5, 6.732, 21.754], [0.854, 5.531, 20.146], [4.254, 5.316, 22.234], [4.27, 8.208, 20.069], [4.256, 6.682, 23.708], [0.48, 8.126, 19.905], [9.503, 9.452, 21.946], [4.255, 3.875, 23.761], [6.157, 7.276, 15.523], [6.005, 9.45, 21.946], [6.224, 1.607, 19.751], [8.872, 6.711, 15.135], [5.052, 1.725, 15.075], [0.753, 1.435, 23.713], [7.708, 6.915, 12.069], [7.408, 4.325, 18.368], [2.504, 2.729, 23.338], [7.782, 0.209, 20.079], [7.752, 9.126, 23.763], [0.751, 9.127, 23.763], [1.199, 6.622, 17.907], [0.516, 2.876, 18.81], [2.506, 6.928, 19.614], [2.503, 7.98, 23.339], [4.255, 9.124, 23.762], [0.754, 3.877, 23.765], [8.628, 8.002, 18.522], [7.754, 1.434, 23.712], [6.109, 8.56, 18.389], [4.253, 1.433, 23.707], [2.504, 4.202, 21.949], [9.503, 1.48, 21.756], [6.004, 7.978, 23.335], [9.503, 7.978, 23.336], [6.204, 6.928, 13.414], [3.545, 1.314, 17.512], [3.074, 6.865, 15.266], [0.686, 8.014, 15.079], [2.802, 2.598, 19.581], [3.411, 0.607, 15.501], [2.52, 8.101, 13.214], [1.281, 4.433, 12.512], [3.628, 9.337, 16.49], [0.709, 4.482, 16.963], [8.014, 9.167, 16.264], [6.097, 0.626, 17.948], [2.776, 2.625, 13.149], [6.268, 5.942, 17.763], [9.966, 10.146, 15.412], [5.247, 3.1, 12.953], [3.956, 4.131, 16.593]]}, "structure_after_r2SCAN": {"cell_angstrom": [10.5, 10.5, 29.0], "elements": "Si Si Si Si O Si O O O O O O O O Si O Si O O O O Si Si O Si O Si Si O Si O Si O O Si O O Si Si O Si O O O Si O Si O O O O O O O O Si O O O Si O O O O O O Si O O O Si O O O O Hf Hf Hf O O Hf O Hf O Hf O O Hf O O Hf Hf O O Hf Hf O O Hf Hf O O O O Hf O O Hf O Hf O O Hf O O O O O O O Hf O O O O Hf Hf O O O O O Hf Hf O O O O O O O O Hf Hf In O O O Sr In Sr Sr O Sr O O O O Sr Sr O", "tags": "10110101010010101001100110010000001010010001110011011111001011010101111012222222211112211112212111111122111221212121221211121121221112221212222211111111111111111", "positions_angstrom": [[5.026, 10.054, 11.698], [0.029, 0.477, 6.226], [2.772, 1.435, 12.599], [1.253, 1.124, 9.829], [0.359, 4.674, 5.586], [9.366, 2.699, 11.015], [9.82, 3.483, 7.608], [8.705, 1.343, 11.674], [0.684, 6.24, 7.796], [6.464, 10.593, 11.268], [0.181, 1.954, 5.574], [3.672, 9.9, 7.878], [9.666, 7.695, 10.049], [10.15, 7.222, 5.597], [4.369, 4.04, 9.487], [7.643, 7.976, 5.675], [10.197, 6.392, 9.128], [6.54, 6.491, 7.473], [8.519, 3.264, 5.306], [3.974, 9.764, 10.485], [2.816, 6.416, 11.716], [5.299, 6.483, 8.485], [2.772, 0.63, 7.276], [2.096, 0.646, 13.917], [8.055, 10.485, 11.129], [7.267, 3.893, 7.528], [9.726, 9.904, 8.746], [1.213, 10.174, 18.654], [4.418, 3.445, 7.977], [9.18, 8.419, 6.102], [9.658, 9.838, 5.426], [4.358, 3.107, 6.407], [4.987, 6.878, 5.395], [2.139, 1.494, 8.504], [10.44, 7.271, 14.276], [1.559, 10.446, 6.434], [5.108, 8.717, 12.576], [0.732, 6.16, 6.166], [6.57, 6.749, 5.885], [5.184, 7.996, 9.067], [3.713, 6.039, 6.057], [9.44, 8.628, 7.721], [3.912, 6.239, 7.661], [4.637, 3.014, 10.63], [3.81, 8.851, 9.151], [2.774, 9.738, 18.5], [8.556, 4.02, 8.483], [9.779, 0.637, 7.67], [4.264, 0.706, 12.578], [10.433, 7.446, 12.606], [2.232, 6.563, 5.664], [0.156, 2.253, 10.098], [5.451, 5.323, 9.581], [8.717, 9.287, 12.006], [8.326, 3.244, 9.872], [9.147, 7.745, 11.613], [7.074, 5.351, 5.235], [8.817, 5.601, 8.806], [9.722, 3.656, 12.195], [9.993, 3.36, 5.997], [0.77, 5.849, 10.229], [2.014, 0.974, 11.257], [3.708, 4.437, 5.709], [0.589, 10.116, 9.615], [3.584, 1.677, 6.318], [0.656, 5.884, 14.586], [7.146, 3.866, 5.903], [2.941, 4.846, 9.621], [2.617, 7.742, 9.446], [8.39, 10.183, 9.592], [2.387, 6.253, 10.192], [5.812, 2.971, 5.673], [8.3, 3.574, 19.279], [1.131, 7.466, 23.38], [8.134, 7.466, 23.373], [4.634, 0.847, 21.903], [6.383, 3.512, 23.003], [8.134, 0.849, 21.904], [6.384, 4.982, 21.61], [9.886, 7.511, 21.418], [9.883, 3.511, 23.01], [0.889, 10.2, 17.061], [4.785, 6.565, 15.837], [5.734, 3.919, 18.619], [10.036, 7.327, 19.153], [6.385, 7.51, 21.418], [9.884, 4.982, 21.619], [9.999, 2.432, 19.159], [7.23, 4.112, 16.391], [4.806, 1.244, 19.737], [8.109, 10.605, 17.785], [8.134, 6.097, 21.9], [8.13, 4.659, 23.43], [8.03, 6.475, 19.742], [1.134, 6.099, 21.906], [5.426, 3.273, 16.564], [4.51, 6.35, 19.771], [9.326, 6.167, 17.467], [7.938, 7.942, 16.401], [4.716, 10.426, 18.139], [5.406, 5.712, 14.047], [3.843, 7.543, 17.484], [2.88, 2.262, 21.421], [2.882, 10.235, 21.619], [2.335, 8.631, 16.358], [0.984, 0.986, 19.589], [9.468, 1.551, 17.446], [1.132, 0.849, 21.906], [6.385, 2.259, 21.42], [6.042, 7.61, 19.318], [2.88, 7.513, 21.422], [1.25, 6.285, 19.811], [4.634, 6.098, 21.902], [4.634, 8.95, 19.701], [4.635, 7.464, 23.376], [0.784, 8.925, 19.605], [9.883, 10.234, 21.614], [4.634, 4.657, 23.429], [6.299, 7.911, 15.267], [6.384, 10.231, 21.614], [6.57, 2.338, 19.421], [8.915, 7.345, 14.79], [5.289, 2.343, 14.817], [1.133, 2.217, 23.381], [7.88, 6.817, 11.902], [7.731, 5.059, 18.025], [2.883, 3.511, 23.006], [8.149, 0.948, 19.743], [8.132, 9.908, 23.431], [1.13, 9.909, 23.431], [1.311, 7.46, 17.632], [0.845, 3.615, 18.527], [2.833, 7.696, 19.305], [2.882, 8.762, 23.007], [4.634, 9.906, 23.43], [1.134, 4.659, 23.433], [8.908, 8.741, 18.22], [8.134, 2.216, 23.38], [6.428, 9.256, 17.982], [4.633, 2.215, 23.375], [2.884, 4.984, 21.617], [9.883, 2.262, 21.424], [6.384, 8.76, 23.003], [9.882, 8.76, 23.004], [6.46, 7.288, 13.264], [3.857, 1.922, 17.254], [3.224, 7.443, 14.977], [0.801, 8.579, 14.804], [3.167, 3.373, 19.255], [3.669, 1.2, 15.245], [2.595, 8.427, 12.834], [1.245, 4.704, 12.566], [3.95, 9.936, 16.207], [1.212, 5.217, 16.779], [8.293, 9.872, 15.936], [6.427, 1.356, 17.616], [2.887, 2.954, 13.033], [6.5, 6.632, 17.499], [10.236, 10.925, 15.079], [5.347, 3.633, 12.756], [4.082, 4.751, 16.438]]}, "run_times": ["melt and quench of 2 cells with the learned potential PET-MAD, 64 runs (161 atoms): 3,834 to 8,552 s each on 4 vCPUs (AMD EPYC).", "r²SCAN relaxation, 128 runs (161 atoms): 103 to 1,333 s each on 16 vCPUs (AMD EPYC, Intel Xeon).", "HSE06 single point, 4 runs (161 atoms): 414 to 574 s each on 16 vCPUs (AMD EPYC)."]}